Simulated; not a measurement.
{"formula": "CrF2", "space_group": "P2_1/c", "property": "relaxed structure and ground state", "method": {"name": "revPBE+D3", "program": "dft", "in_general": "The crystal is relaxed with density functional theory in a plane-wave PAW code, using revPBE+D3, with spin. That is revPBE, a GGA functional, with the D3(BJ) correction for dispersion forces. DFT starts from a learned potential's guess (PET-MAD or PET-OMat) where that lies near the starting structure, and from the starting structure too where the guess goes far. A few collinear magnetic orders are tried wherever a moment survives, and the relaxation keeps the starting symmetry unless such an order lowers it. All this is at 0 K, for perfectly ordered crystals, without zero-point energy, spin–orbit coupling or a Hubbard U."}, "caution": "Some of these results are doubtful; see the notes after them.", "structure": {"cell": {"a": 3.678, "b": 4.644, "c": 5.528, "beta": 121.8}, "sites": [["Cr", "2a", 0, 0, 0], ["F", "4e", 0.2464, 0.2027, 0.8005]], "relaxed_in": "revPBE+D3", "starting_structure": "a measured one from the Crystallography Open Database", "before_relaxation": {"space_group": "P2_1/c", "cell": {"a": 3.505, "b": 4.718, "c": 5.561, "beta": 122.27}, "sites": [["Cr", "2a", 0, 0, 0], ["F", "4e", 0.253, 0.203, 0.797]]}}, "values": {"volume_Å3_per_atom": 13.38, "density_g_per_cm3": 3.72, "formation_energy_eV_per_atom": -2.173, "band_gap_eV": 1.28, "least_direct_gap_eV": 1.39, "magnetic_order": "antiferromagnetic", "net_spin_moment_μB_per_formula_unit": 0.0, "largest_atomic_spin_moment_μB": 3.02}, "measured": ["Measured at an unlisted temperature: a = 3.505 Å, b = 4.718 Å, c = 5.561 Å and β = 122.27° (Wyckoff, Crystal Structures, volume 1, 1963; COD 9009095). The relaxed volume is 3.2% larger. In the measured cell, the relaxed fractional coordinates put every atom within 0.04 Å of its measured place."], "notes_on_the_results": {"notes": ["Relaxed CrF₂: space group P2_1/c, 6 atoms in the primitive cell, 13.38 Å³ per atom, 3.72 g/cm³", "Neighbours: Cr has 6 F (2 at 1.97, 2 at 1.99 and 2 at 2.56 Å). F has 3 Cr (1 at 1.97, 1 at 1.99 and 1 at 2.56 Å, the nearest two 131° apart). The shortest Cr–Cr distance is 3.61 Å.", "The strongest bonds, judged by their lengths, form layers, but the longer bonds between those, of which the shortest is Cr–F at 2.56 Å, add up to enough for the network to count as three-dimensional. They wouldn't if all were about 0.1 Å longer, so calling it three-dimensional says little about how firmly the layers hold.", "Formation energy: −2.173 eV per atom, from antiferromagnetic bcc Cr (space group Im-3m) and F₂ molecules.", "D3's coefficients for Cr aren't steady in this crystal. As its lengths go from 85% to 102%, their change moves D3's energy by 189 meV per atom, by the program s-dftd3. In our tests of HSE06+D3, crystals in which it moved by over 8 meV per atom typically came out 2% larger in volume than in r²SCAN+rVV10, and others 3% smaller. So this cell and its energy may be false.", "Magnetism: antiferromagnetic, with no net moment. Spins are opposed in all of the Cr–Cr pairs at 3.61 Å and in none at 3.68 Å. The spins form alternating (001) layers, 2.3 Å apart. The moments within atomic spheres, whose radii are about 0.4 of each atom's shortest bond and so grow with it, are Cr ±3.02 μB.", "This is the lowest state found from 11 collinear starts. On the structure relaxed from parallel spins, rougher runs with fewer k-points give the states these energies in meV per Cr, by the share of Cr–Cr pairs that are opposed: parallel, 0; 1/3 at 3.63 Å, all at 4.68 Å and all at 4.78 Å, +0.1; 1/3 at 3.63 Å, none at 4.68 Å and all at 4.78 Å, +0.5; 1/3 at 3.63 Å, all at 4.68 Å and none at 4.78 Å, +0.8; this order (2/3 at 3.63 Å, none at 4.68 Å and none at 4.78 Å), +1.0; all at 3.63 Å, none at 4.68 Å and all at 4.78 Å, +6.9. With each relaxed and with the full k-points, this state lies 0.9 meV per Cr below parallel spins. The list leaves out further states, from +3.7 up.", "Band gap (revPBE+D3): 1.28 eV, indirect, from the zone-boundary point k = (0, 0, 0.5) to a point near k = (0.15, 0.41, −0.52). The least direct gap is 1.39 eV, at a point near k = (0.11, 0.39, −0.48). Here k is in the reciprocal axes of the conventional cell."], "on_the_method": {"caveats": ["D3's coefficients for Cr aren't steady in this crystal. As its lengths go from 85% to 102%, their change moves D3's energy by 189 meV per atom, by the program s-dftd3. In our tests of HSE06+D3, crystals in which it moved by over 8 meV per atom typically came out 2% larger in volume than in r²SCAN+rVV10, and others 3% smaller. So this cell and its energy may be false.", "D3's coefficients change steeply with this crystal's size, which may have given it a false cell, energy, modulus or magnetic order."]}}, "run_times": {"this_calculation": ["revPBE+D3 single point, 16 runs (spin-polarised): from 5 s (6 atoms, 112 k-points) to 12 s (24 atoms, 50 k-points, light settings) on 4 vCPUs (Intel Xeon), summing to 2.1 min.", "revPBE+D3 relaxation, 2 runs (6 atoms, spin-polarised): 18 s (210 k-points, 9 steps) and 25 s (120 k-points, 8 steps) on 4 vCPUs (Intel Xeon).", "revPBE+D3 relaxation, 2 runs (6 atoms, spin-polarised, 2 steps): 6 s (490 k-points) and 8 s (450 k-points) on 16 vCPUs.", "revPBE+D3 single point with band energies (6 atoms, 450 k-points, bands at 366 k-points, spin-polarised): 10 s on 16 vCPUs (AMD EPYC).", "revPBE+D3 single point with band energies, 2 runs (6 atoms, 450 k-points, spin-polarised): 12 s (bands at 60 k-points) and 13 s (bands at 92 k-points) on 4 vCPUs (AMD EPYC).", "s-dftd3, D3 dispersion energies at several volumes (6 atoms): 1 s on 4 vCPUs (AMD EPYC).", "Together these used 19 vCPU-minutes."]}}